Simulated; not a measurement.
{"formula": "VHCl4", "space_group": "C2/c", "property": "electric field gradients and quadrupole couplings", "method": {"name": "r²SCAN+U+rVV10 (U = 1 eV on V)", "program": "dft", "known_error": "In our tests on 74 crystals, none a known magnet or with a U, 83 quadrupole couplings lay typically 10% from the measured ones, but small ones can be far off, and in four salts with nearly degenerate d orbitals Fe's Mössbauer splittings were mostly 1.6 to 3 times too large."}, "notes": ["The gradients are for atoms at rest. Vzz is the tensor's principal value of largest size. A coupling is the size of eQVzz/h, for the isotope's tabulated quadrupole moment Q (Stone, IAEA, INDC(NDS)-0833, 2021). A site's number counts its element's sites in the structure's order.", "The gradients are those of the magnetic state, whose order, uneven filling of the orbitals or slight distortion can give a site a gradient or an asymmetry that the structure's symmetry forbids. Where it makes a site's atoms differ, the largest is given. An NQR line leaves out the hyperfine field of that order, which would split it.", "Our tests had no ²H.", "The remaining notes are on the crystal's structure and ground state.", "In our tests on five chlorides and bromides, the gap in r²SCAN with a U was up to 1.5 eV too narrow.", "r²SCAN+U+rVV10 can choose the wrong magnetic order, or give one to a crystal that really has none."], "caution": "Some of these results are doubtful; see the notes after them.", "values": {"sites": {"V": {"Vzz_1e21_V_per_m2": -8.99, "asymmetry": 0.04, "isotope": "51V", "quadrupole_coupling_size_MHz": 11.3, "highest_NQR_line_MHz": 2.42}, "H": {"Vzz_1e21_V_per_m2": 0.53, "asymmetry": 0.05, "isotope": "2H", "quadrupole_coupling_size_MHz": 0.037, "highest_NQR_line_MHz": 0.028}, "Cl1": {"Vzz_1e21_V_per_m2": -8.54, "asymmetry": 0.68, "Vzz_axis": "at 89° to its shortest bond (to V)", "isotope": "35Cl", "quadrupole_coupling_size_MHz": 16.9, "highest_NQR_line_MHz": 9.05}, "Cl2": {"Vzz_1e21_V_per_m2": 12.4, "asymmetry": 0.95, "Vzz_axis": "at 22° to the line to its nearest atom, an H", "isotope": "35Cl", "quadrupole_coupling_size_MHz": 24.5, "highest_NQR_line_MHz": 14.0}}}, "structure": {"cell": {"a": 5.559, "b": 16.75, "c": 6.158, "beta": 92.88}, "sites": [["V", "4e", 0, 0.0506, 0.25], ["H", "4e", 0, 0.6478, 0.25], ["Cl", "8f", 0.2359, 0.0483, 0.5904], ["Cl", "8f", 0.2455, 0.3475, 0.8833]], "relaxed_in": "r²SCAN+U+rVV10 (U = 1 eV on V)", "starting_structure": "a calculated one from the Alexandria database"}, "ground_state": {"method": "r²SCAN+U+rVV10", "program": "dft", "energy_above_hull_meV_per_atom": 52, "magnetic_order": "ferromagnetic", "kind_of_order_is_decided_in_this_method": false}, "notes_on_the_results": {"notes": ["By Löwdin's projections, Cl1's p orbital along the axis of Vzz holds 1.90 electrons, and the two across it 1.77 each on average; Cl2's p orbital along the axis of Vzz holds 1.61 electrons, and the two across it 1.87 each on average. These counts move charge from anions to cations, so they compare only between sites with like neighbours, and to about 0.03 electron. In our tests such counts followed large changes of a gradient, but not always those of about 10%.", "Where the asymmetry is near 1, Vzz's sign and axis say little.", "The remaining notes are on the crystal's structure and ground state.", "The magnetic order is undecided, since the lowest states are too close to rank with confidence.", "The gap depends on the order: in r²SCAN+U+rVV10 and on the same k-points, another state, with opposed spins and no net moment, has a gap that is 0.13 eV wider.", "The electrons with a U may settle in several states, and this is the lowest that a search found in this cell."]}, "run_times": {"this_property": ["r²SCAN+U+rVV10 single point with electric field gradients (12 atoms, 144 k-points, spin-polarised): 27 s on 16 vCPUs (Intel Xeon).", "r²SCAN+U+rVV10 single point (12 atoms, 144 k-points, spin-polarised): 32 s on 16 vCPUs (Intel Xeon).", "Together these used 16 vCPU-minutes."]}}